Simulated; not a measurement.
{"formula": "LiYMo3O8", "space_group": "P3m1", "property": "surface energy and band edges", "of": {"face": "(0 1 -1 1)", "terminations": ["half a plane of O, with Mo at 0.49 Å beneath it as cut", "half a plane of O, with O at 0.11 Å and 2 O at 1.05 Å beneath it as cut"]}, "method": {"name": "r²SCAN+U (U = 2.7 eV on Mo) on a slab", "program": "our DFT code"}, "notes": ["The cut leaves half of one plane on each side, and a face that ends in a whole plane can have very different values.", "The cut breaks 7.9 Mo–O (2.08 to 2.09 Å), 4.5 Y–O (2.31 to 2.32 Å) and 1.1 Li–O (1.75 Å) bonds per nm², for the two new faces together.", "The slab's two sides differ, so its energy and stress are their means, and any pair of numbers is in the order of the terminations.", "With a U, the d or f electrons at a face may have several states, and no other was sought.", "The slab is bare and stoichiometric. A learned potential (PET-OMat) chose its cut.", "The remaining notes are on the crystal's structure and ground state.", "In r²SCAN+U, our DFT code puts Mo₂O₃, of which our lists have no measured sample, 0.2 eV per Mo below a mixture of Mo and MoO₂, with the metal at its fitted energy. VASP, whose U acts on other orbitals, puts it 0.1 eV above. So the energy of a reaction in which trivalent Mo changes its valence is unsure by a few tenths of an eV per Mo, which can bear on the energy above the hull.", "The gap in r²SCAN+U may be too narrow, but a U on Mo or W can also open a gap in a crystal that is really a metal.", "r²SCAN+U can choose the wrong magnetic order, or give one to a crystal that really has none."], "caution": "Some of these results are doubtful; see the notes after them.", "structure": {"cell": {"a": 6.094, "c": 4.976}, "sites": [["Li", "1a", 0, 0, 0], ["Y", "1b", "1/3", "2/3", 0.0587], ["Mo", "3d", 0.829, 0.171, 0.563], ["O", "1a", 0, 0, 0.3525], ["O", "1c", "2/3", "1/3", 0.7939], ["O", "3d", 0.1529, 0.8471, 0.7958], ["O", "3d", 0.5035, 0.4965, 0.3552]], "relaxed_in": "r²SCAN+U (U = 2.7 eV on Mo)", "starting_structure": "a calculated one from the Materials Project", "slab": {"atoms": 130, "thickness_A": 18.0, "surface_cell": {"a": 7.85, "b": 11.71, "gamma": 74.9}}}, "values": {"mean_surface_energy_J_per_m2": null, "ionisation_energy_eV": null, "electron_affinity_eV": null}, "ground_state": {"method": "r²SCAN+U", "program": "our DFT code", "energy_above_hull_meV_per_atom": 83, "magnetic_order": "antiferromagnetic", "kind_of_order_is_decided_in_this_method": false}, "notes_on_the_results": {"notes": ["Those differ slightly, which adds to the error of any difference between the runs, and can by itself fail a check.", "As cut, the slab has an electric field inside, from a polar cut or from charge that passes between its sides, and it wasn't relaxed. Another termination of this face needn't have one. Such a field tilts a slab's levels, and makes its energy depend on its thickness. So its figures are unreliable, and none is given as a value.", "The remaining notes are on the crystal's structure and ground state.", "Started from a learned potential's guess instead, DFT relaxes the crystal into another form, with space group P3m1 and 11.54 Å³ per atom, which is 3 meV per atom lower.", "In its magnetic order, a distortion strains the crystal by up to 0.9% and shifts atoms by up to 0.06 Å, which is averaged out in the structure that is given.", "A U works against bonds between atoms of Mo or W, and favours moments in their place. In this crystal, atoms of Mo or W have moments, and their polyhedra share edges or faces. Not all such neighbours really bond. But if these do, their moments, their couplings and the gap may be false, and a form with shorter bonds may be more stable. An oxide may also seem much more stable than it is: of 36 with such moments, the U lowered the energy above the hull in 28, and by over 100 meV per atom in 11."], "on_the_method": {"known_error": "None applies, since it gives no value."}}, "run_times": {"this_property": ["The learned potential PET-OMat, first guess at the structure, which DFT may not use (26 atoms): 8 s on 4 vCPUs (Intel Xeon).", "The learned potential PET-OMat, screening and relaxations of candidate slabs, 5 runs: from 1.9 min (at most 96 atoms, 1 face) to 5.2 min (at most 96 atoms, 9 faces) on 16 vCPUs, summing to 15 min.", "Our DFT code, r²SCAN+U single point, 5 runs (130 atoms, spin-polarised, cell with vacuum): from 18 min (6 k-points) to 79 min (54 k-points) on 32 vCPUs (Intel Xeon), summing to 2.9 h.", "Our DFT code, r²SCAN+U single point, 10 runs (spin-polarised): from 15 s (26 atoms, 42 k-points) to 16 min (130 atoms, 6 k-points, cell with vacuum) on 16 vCPUs (Intel Xeon), summing to 46 min.", "Our DFT code, r²SCAN+U relaxation in a fixed cell (78 atoms, 6 k-points, spin-polarised, cell with vacuum, 22 steps): 58 min on 16 vCPUs (AMD EPYC).", "Our DFT code, r²SCAN+U relaxation in a fixed cell, 3 runs (spin-polarised): from 85 s (26 atoms, 40 k-points, 7 steps) to 12 min (26 atoms, 756 k-points, 8 steps) on 16 vCPUs (Intel Xeon), summing to 21 min.", "Our DFT code, r²SCAN+U relaxation in a fixed cell (130 atoms, 24 k-points, spin-polarised, cell with vacuum, 9 steps): 23 min on 32 vCPUs (Intel Xeon).", "Our DFT code, HSE06 single point, 2 runs (26 atoms, 24 k-points, spin-polarised): 78 s to 2.5 min each on 16 vCPUs (Intel Xeon).", "Our DFT code, PBEsol+U single point, 2 runs (26 atoms, 8 k-points, spin-polarised): 12 to 15 s each on 4 vCPUs (AMD EPYC).", "Our DFT code, PBEsol+U search for the lowest filling of the orbitals (26 atoms, 8 k-points, spin-polarised, light settings): 81 s on 4 vCPUs (AMD EPYC).", "Our DFT code, r²SCAN+U single point with band energies (26 atoms, 24 k-points, bands at 1 k-point, spin-polarised): 13 s on 16 vCPUs (Intel Xeon).", "Our DFT code, HSE06 single point (78 atoms, 8 k-points, spin-polarised, cell with vacuum): 4.6 h on 32 vCPUs (Intel Xeon).", "Our DFT code, r²SCAN+U single point, with its SCF unconverged (52 atoms, 20 k-points, spin-polarised, cell with vacuum): 24 min on 16 vCPUs (Intel Xeon).", "Our DFT code, r²SCAN+U single point, with its SCF unconverged, 4 runs (spin-polarised, cell with vacuum): from 27 min to 82 min (both of those: 130 atoms, 6 k-points) on 32 vCPUs (Intel Xeon), summing to 3.7 h.", "Our DFT code, r²SCAN+U single point, 3 runs (spin-polarised, cell with vacuum): from 31 min (52 atoms, 20 k-points) to 80 min (52 atoms, 99 k-points) on 32 vCPUs, summing to 2.8 h.", "Together these used 504 vCPU-hours.", "These runs were for 6 cuts of its faces together."]}}